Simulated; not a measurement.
{"formula": "K2MnF6", "space_group": "P6_3mc", "property": "magnetic ground state among collinear orders", "method": {"name": "r²SCAN+U (U = 1.7 eV on Mn)", "program": "dft", "known_error": "On oxides and halides with a U in our tests, it told rightly whether a magnet has a net moment or is an antiferromagnet in 158 of 184, missed measured ordered moments by 0.3 μB on average, and gave an order to 10 of 11 that really have none. Its competing phases and elements may have used one too. Put on one zero, their energies agreed within 0.13 meV per atom in nine of ten, but about one magnetic run in fifty ended in another state."}, "notes": ["The moments are spins alone, and a site's is that within a sphere whose radius is about 0.4 of its atom's shortest bond.", "In our tests on five chlorides and bromides, the gap in r²SCAN with a U was up to 1.5 eV too narrow. We have tested no fluoride, whose gap may be several eV too narrow."], "caution": "Some of these results are doubtful; see the notes after them.", "values": {"magnetic_order": "ferromagnetic", "kind_of_order_is_decided_in_this_method": false, "net_moment_μB_per_formula_unit": 3.0, "magnetisation_T": 0.27, "site_moments_μB": {"Mn": 2.5}, "list_of_orders": [{"order": "spins opposed in 1/3 of the Mn–Mn pairs at 5.66 Å and 2/3 at 5.68 Å", "energy_meV_per_magnetic_atom": -0.2}, {"order": "spins opposed in half of the Mn–Mn pairs at 5.66 Å and 2/3 at 5.68 Å", "energy_meV_per_magnetic_atom": -0.1}, {"order": "spins opposed in 2/3 of the Mn–Mn pairs at 5.66 Å and 2/3 at 5.68 Å", "energy_meV_per_magnetic_atom": -0.1}, {"order": "parallel spins", "energy_meV_per_magnetic_atom": 0}, {"order": "spins opposed in all of the Mn–Mn pairs at 5.66 Å and none at 5.68 Å", "energy_meV_per_magnetic_atom": 0.3}]}, "structure": {"cell": {"a": 5.679, "c": 9.236}, "sites": [["K", "2a", 0, 0, 0], ["K", "2b", "1/3", "2/3", 0.2271], ["Mn", "2b", "1/3", "2/3", 0.8443], ["F", "6c", 0.1794, 0.8206, 0.7362], ["F", "6c", 0.4825, 0.5175, 0.9592]], "relaxed_in": "r²SCAN+U (U = 1.7 eV on Mn)", "starting_structure": "a calculated one from the Materials Project"}, "ground_state": {"method": "r²SCAN+U", "program": "dft", "energy_above_hull_meV_per_atom": 0}, "notes_on_the_results": {"notes": ["By their coarse meshes of k-points, the list's energies can be several meV off.", "The lowest orders that were compared lie within 1 meV per magnetic atom of each other, so in this method the crystal would order only below about 10 K, if at all, unless other pairs of spins couple more strongly.", "The magnetic order is undecided, since the lowest states are too close to rank with confidence. One of them has opposed spins and no net moment, and the values are for another.", "No state is clearly lower than this one, of those found from seven collinear starts. The list's distances and energies, per Mn, are from rougher runs with fewer k-points, on the structure relaxed from parallel spins. With the full k-points, and relaxed only where that promised a gain, the best other state lies 0.2 meV per Mn lower. That is so slight that parallel spins are shown by convention. The gap depends on the order: in r²SCAN+U and on the same k-points, another state, with opposed spins and no net moment, has a gap that is 0.07 eV wider. The list leaves out further states, from +0.2 up."]}}